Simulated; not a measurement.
{"formula": "TiN", "space_group": "Fm-3m", "property": "the elastic constants, and the bulk, shear and Young's moduli", "method": {"name": "small strains, starting from the crystal as relaxed in revPBE+D3", "program": "our DFT code", "run_in": "revPBE+D3", "as_run": ["Our DFT code strained the relaxed crystal, in revPBE+D3."], "in_general": "The cell is strained slightly along each independent direction, its atoms are relaxed, and the elastic constants are read from the stresses, in the ground state's own method and magnetic order. The moduli are Hill's means for a dense polycrystal at 0 K. They say how a perfect crystal gives at first, and nothing of when it yields or breaks. Our DFT code, VASP or ABINIT gives the forces and stresses, and our own scripts fit the constants to them. Outside our DFT code they also relax the atoms, and they correct VASP's stress for its cutoff."}, "notes": ["Our DFT code strained the relaxed crystal, in revPBE+D3."], "structure": {"cell": {"a": 4.185}, "sites": [["Ti", "4a", 0, 0, 0], ["N", "4b", 0.5, 0.5, 0.5]], "relaxed_in": "revPBE+D3", "starting_structure": "a measured one from the Crystallography Open Database"}, "values": {"bulk_modulus_in_GPa": 304, "shear_modulus_in_GPa": 210, "Young's_modulus_in_GPa": 511}, "notes_on_the_results": {"notes": ["Elastic constants in GPa (atoms relaxed under strains of about 2%): C₁₁ = 683, C₁₂ = 114, C₄₄ = 171.", "A polycrystal, by Hill's mean: bulk modulus 304 GPa, shear modulus 210 GPa, Young's modulus 511 GPa, Poisson's ratio 0.22."]}, "run_times": {"this_calculation": ["Our DFT code, revPBE+D3 relaxation in a fixed cell for the elastic constants, 2 runs (2 atoms, 28×28×28 k-mesh, 1 step): 4 to 5 s each on 16 vCPUs (Intel Xeon)."]}}